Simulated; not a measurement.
{"formula": "C16H14INO", "space_group": "P2_1", "property": "Bader charges", "method": {"name": "r²SCAN+rVV10, with Bader's analysis of the density", "program": "our DFT code", "known_error": "In our tests on over 100 crystals, our DFT code's and VASP's mean charges of an element differed by 0.01 e in the median, and by about 0.3 e at most, in perchlorates, where our DFT code's match a calculation with all the electrons."}, "notes": ["Sites are numbered by element in the order of the structure's list, and are given only where an element's atoms differ by 0.05 e or more.", "A Bader charge is not an oxidation state: in a salt it's usually smaller, and in an alloy it also counts how the atoms share the space.", "Our own script averages the atoms' charges, and gives any maximum of the density on a bond between two like atoms of a non-metal or metalloid to those atoms.", "The values leave out spin–orbit coupling.", "The remaining notes are on the crystal's structure and ground state.", "In a crystal of molecules, the gap in r²SCAN+rVV10 was typically 35 to 45% narrower than by G₀W₀ in our tests."], "values": {"mean_charges_e": {"C": 0.07, "H": 0.1, "O": -1.17, "N": -1.33, "I": 0.11}, "charges_of_unlike_sites_e": {"C1": 0.55, "C2": -0.17, "C3": -0.02, "C4": 0.68, "C5": -0.2, "C6": -0.06, "C7": 0.55, "C8": -0.05, "C9": 0.09, "C10": 0.03, "C11": -0.02, "C12": -0.02, "C13": -0.02, "C14": -0.01, "C15": -0.29, "C16": -0.01, "H1": 0.1, "H2": 0.62, "H3": 0.07, "H4": 0.07, "H5": 0.02, "H6": 0.08, "H7": 0.07, "H8": 0.11, "H9": 0.02, "H10": -0.01, "H11": 0.07, "H12": 0.04, "H13": 0.02, "H14": 0.06}, "mean_basin_volumes_Å3": {"C": 10.8, "H": 6.5, "O": 15.8, "N": 14.3, "I": 47.8}}, "structure": {"cell": {"a": 7.119, "b": 9.226, "c": 10.822, "beta": 97.34}, "sites": [["C", "2a", 0.0027, 0, 0.3585], ["C", "2a", 0.0065, 0.5136, 0.4204], ["C", "2a", 0.043, 0.6041, 0.7333], ["C", "2a", 0.1184, 0.0366, 0.4842], ["C", "2a", 0.1204, 0.4965, 0.3479], ["C", "2a", 0.1374, 0.5598, 0.8475], ["C", "2a", 0.1398, 0.3198, 0.7669], ["C", "2a", 0.1844, 0.4145, 0.866], ["C", "2a", 0.2602, 0.486, 0.2664], ["C", "2a", 0.2929, 0.9362, 0.5072], ["C", "2a", 0.3151, 0.6113, 0.2068], ["C", "2a", 0.3511, 0.3544, 0.2475], ["C", "2a", 0.4367, 0.9619, 0.4167], ["C", "2a", 0.459, 0.6059, 0.1322], ["C", "2a", 0.4505, 0.9748, 0.8838], ["C", "2a", 0.4955, 0.3487, 0.1727], ["H", "2a", 0.0043, 0.7162, 0.7151], ["H", "2a", 0.1111, 0.243, 0.5359], ["H", "2a", 0.1716, 0.6378, 0.922], ["H", "2a", 0.1771, 0.2057, 0.7746], ["H", "2a", 0.2436, 0.8238, 0.5026], ["H", "2a", 0.2454, 0.7133, 0.2208], ["H", "2a", 0.2538, 0.3758, 0.9547], ["H", "2a", 0.3124, 0.2582, 0.2957], ["H", "2a", 0.3574, 0.9571, 0.6024], ["H", "2a", 0.3738, 0.9484, 0.3197], ["H", "2a", 0.4336, 0.7467, 0.8389], ["H", "2a", 0.4469, 0.3845, 0.5651], ["H", "2a", 0.4957, 0.0711, 0.4275], ["H", "2a", 0.5002, 0.7039, 0.0875], ["O", "2a", 0.1831, 0.1814, 0.4838], ["N", "2a", 0.0489, 0.3613, 0.6573], ["I", "2a", 0.2273, 0.9718, 0.9935]], "relaxed_in": "r²SCAN+rVV10", "starting_structure": "a measured one from the Crystallography Open Database"}, "ground_state": {"method": "r²SCAN+rVV10", "program": "our DFT code", "energy_above_hull_meV_per_atom": 274, "magnetic_order": "none"}, "notes_on_the_results": {"notes": ["The basins leave out 3% of the cell, where the density is under 0.001 electrons per bohr³."]}, "run_times": {"this_property": ["Our DFT code, r²SCAN+rVV10 single point with Bader charges (66 atoms, 60 k-points): 72 s on 16 vCPUs (AMD EPYC)."]}}